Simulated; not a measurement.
{"formula": "RuIn3", "space_group": "P4_2/mnm", "property": "electronic permittivity and Born charges", "method": {"name": "HSE06 perturbation theory, with the ions held, on the structure from r²SCAN", "program": "dft", "known_error": "In our tests of HSE06 on 19 crystals without moments, the electronic permittivity was typically 2% from the measured one, and at worst 35% too low."}, "notes": ["The structure's stability wasn't tested in HSE06.", "The remaining notes are on the crystal's structure and ground state.", "In an intermetallic compound, boride, carbide or silicide of a transition metal, the gap in r²SCAN can be too wide as well as too narrow."], "caution": "Some of these results are doubtful; see the notes after them.", "values": {"electronic_permittivity": null, "refractive_index": null, "principal_refractive_indices": null, "birefringence": null, "reflectance_below_the_gap": null, "electronic_polarisability_Å3_per_formula_unit": null, "electronic_permittivity_tensor": null, "born_charges_e": null}, "structure": {"cell": {"a": 7.022, "c": 7.297}, "sites": [["Ru", "4f", 0.156, 0.156, 0], ["In", "4c", 0, 0.5, 0], ["In", "8j", 0.3448, 0.3448, 0.2636]], "relaxed_in": "r²SCAN", "starting_structure": "a calculated one from the Materials Project"}, "ground_state": {"method": "r²SCAN", "program": "dft", "energy_above_hull_meV_per_atom": 0, "magnetic_order": "none"}, "notes_on_the_results": {"notes": ["The numbers that follow are only as calculated, and are too unsure to count as results. The response to a field didn't converge with the k-points of our usual mesh, and no finer one was run.", "Electronic permittivity ε∞, with the ions held: 18.77 in the plane of a and b and 19.48 along c, with a mean of 19.01. Well below the gap and above the vibrations, the mean gives a refractive index of 4.360, and the birefringence is 0.081, with the higher index for a field along c.", "Born charges in e, as means over directions: Ru −7.39 (principal values −8.81, −7.17 and −6.18), In1 +2.83 (principal values +1.84, +2.71 and +3.93), In2 +2.28 (principal values +1.14, +2.31 and +3.39).", "Where the gap without exact exchange is narrow or closed, as it is here, HSE06's electronic permittivity can be far off."]}, "run_times": {"this_property": ["HSE06 single point (16 atoms, 3×3×3 k-mesh): 55 s on 16 vCPUs (AMD EPYC).", "HSE06 DFPT permittivity and Born charges with their ground state (16 atoms, 3×3×3 k-mesh): 9.3 min on 16 vCPUs (AMD EPYC).", "Together these used 2.7 vCPU-hours."]}}